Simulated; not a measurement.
{"formula": "FeInO3", "space_group": "P6_3/mmc", "property": "quasiparticle band gap", "method": {"name": "G₀W₀ from r²SCAN, without phonons or spin–orbit coupling, but for the values that name the coupling", "program": "VASP 6.6.1", "known_error": "In our tests on 16 magnetic insulators of 3d metals, G₀W₀ from r²SCAN missed the measured gap, mostly an optical one, by 0.35 eV on average and by 1.1 at worst, and was usually too narrow."}, "notes": ["The d orbitals of Fe are filled as in the ground state, but neither r²SCAN nor G₀W₀ has a U.", "Whether the gap is direct is judged in the zone of the magnetic cell, which is 4 times as large as the crystal's primitive cell and folds its bands.", "VASP gives the quasiparticle levels, in the ground state's magnetic order, and our own scripts extrapolate them in k-points and basis and interpolate them between k-points.", "The remaining notes are on the crystal's structure and ground state.", "r²SCAN+U can choose the wrong magnetic order, or give one to a crystal that really has none."], "caution": "Some of these results are doubtful; see the notes after them.", "values": {"band_gap_eV": 2.45, "gap_type": "indirect, but nearly direct", "least_direct_gap_eV": 2.47, "numerical_error_eV": 0.17, "band_gap_with_spin_orbit_eV": 2.44, "band_gap_in_r²SCAN_eV": 1.29, "quasiparticle_weight_at_valence_top": 0.68, "quasiparticle_weight_at_conduction_bottom": 0.66}, "structure": {"cell": {"a": 3.342, "c": 12.221}, "sites": [["Fe", "2c", "1/3", "2/3", 0.25], ["In", "2a", 0, 0, 0], ["O", "2b", 0, 0, 0.25], ["O", "4f", "1/3", "2/3", 0.0856]], "relaxed_in": "r²SCAN+U (U = 2.5 eV on Fe)", "starting_structure": "a measured one from the Crystallography Open Database"}, "ground_state": {"method": "r²SCAN+U", "program": "our DFT code", "energy_above_hull_meV_per_atom": 11, "band_gap_eV": 2.03, "magnetic_order": "antiferromagnetic"}, "notes_on_the_results": {"notes": ["Other k-points, in another valley or along a flat band, lie so near an edge in energy that whether the gap is direct is too close to tell.", "By their charge within the atoms' spheres, at the nearest k-points that were calculated, the states at the top are 48% O p and 38% Fe d, and those at the bottom 74% Fe d and 12% O p. In these runs r²SCAN's own gap is 1.29 eV, and these two states lie 1.37 eV apart in it. The electrons' permittivity ε∞, in the RPA on r²SCAN's orbitals, is 5.6 on the finest mesh. The quasiparticles' weights Z are 0.68 at the top and 0.66 at the bottom.", "Convergence: meshes of 2 and 8 k-points, with the screening and the empty bands cut off at 100 eV, put the two edge states 2.80 eV apart. Extrapolating the mesh changes that by 0.00 eV, and extrapolating the basis by −0.34 eV. These steps are numerical, and only their sum is G₀W₀'s gap. The basis's effect was found on a coarse mesh, in the chemical cell with parallel spins, with cutoffs of up to 400 eV, and carried to these states by a fit on their orbitals. The gap's numerical error is about ±0.17 eV, mostly from the basis.", "With spin–orbit coupling and the spins along c, the gap is 2.44 eV. The shifts are those of like states in PBEsol+U, at the edges' k-points and others near them in energy. They are found in a fixed potential, so any reordering of the d orbitals is left out. Self-consistent r²SCAN+U was tried first, but didn't finish, or didn't reach this state or find its like levels.", "The remaining notes are on the crystal's structure and ground state.", "A non-collinear magnetic order, of which none was calculated, is likely to be lower.", "In its magnetic order, a distortion shifts atoms by up to 0.02 Å, which is averaged out in the structure that is given."]}, "run_times": {"this_property": ["VASP, G₀W₀@r²SCAN quasiparticle energies with ground states in r²SCAN+U and r²SCAN, 3 runs (spin-polarised): from 96 s (10 atoms, 4 k-points, 320 bands, 100 eV screening cutoff) to 31 min (40 atoms, 2 k-points, 1,296 bands, 100 eV screening cutoff) on 16 vCPUs, summing to 42 min.", "VASP, G₀W₀@r²SCAN quasiparticle energies with ground states in r²SCAN+U and r²SCAN, 2 runs (spin-polarised): 31 min (10 atoms, 4 k-points, 2,208 bands, 400 eV screening cutoff) and 3.6 h (40 atoms, 2×2×2 k-mesh, 1,280 bands, 100 eV screening cutoff) on 32 vCPUs (AMD EPYC).", "VASP, r²SCAN+U band energies with and without spin–orbit coupling, including ground states in r²SCAN+U and r²SCAN, with its SCF unconverged (40 atoms, 2 k-points, spin-polarised): 3.3 h on 16 vCPUs (Intel Xeon).", "VASP, PBEsol+U band energies with and without spin–orbit coupling, including ground states in r²SCAN+U, r²SCAN and PBEsol+U (40 atoms, 2 k-points, spin-polarised): 33 min on 16 vCPUs (AMD EPYC).", "Together these used 205 vCPU-hours."]}}